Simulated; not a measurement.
{"material": "amorphous In₈₅Sn₈Al₇ oxide", "nominal_atomic_percent": {"Al": 2.76, "In": 33.46, "O": 60.63, "Sn": 3.15}, "how_its_cells_were_made": "The learned potential PET-MAD-S 1.6 cooled 6 melts of about 100 atoms (starting temperature 3200 to 3700 K) at 71 to 740 K/ps, with its pressure corrected to DFT's, to 45% of their starting temperature, and then to 300 K in a few ps. VASP, in r²SCAN+rVV10 without spin, then relaxed each glass's atoms and volume at 0 K. Springs kept the hot anions from pairing. So fast a quench leaves more disorder than a real glass has, and the composition may really crystallise or unmix.", "cell": "Number 5 of 6. One cell's values scatter about the glass's.", "atoms_in_the_cell": {"Al": 3, "In": 33, "O": 60, "Sn": 3}, "structure": {"method": "A learned potential's quench, last relaxed in r²SCAN+rVV10 by our DFT code.", "cubic_cell_side_angstrom": 10.876, "positions_angstrom": {"Al": [[7.36, 10.3, 10.49], [5.1, 7.18, 10.01], [3.57, 10.64, 3.67]], "In": [[2.76, 2.82, 2.23], [7.26, 8.8, 7.81], [2.32, 6.73, 7.94], [10.43, 3.31, 4.39], [2.41, 4.63, 4.98], [4.35, 0.41, 0.74], [1.77, 8.25, 5.23], [5.64, 3.06, 3.43], [2.59, 4.57, 10.44], [6.04, 8.42, 2.27], [4.42, 4.43, 7.79], [0.4, 7.31, 10.74], [10.66, 3.94, 0.97], [0.4, 1.08, 10.5], [7.32, 3.78, 6.54], [1.5, 9.88, 1.87], [5.95, 1.47, 8.5], [0.57, 3.55, 7.58], [3.53, 1.7, 6.05], [8.68, 3.41, 9.47], [9.14, 9.52, 1.81], [8.32, 1.89, 2.13], [5.64, 4.03, 0.3], [9.45, 0.79, 7.58], [4.7, 9.62, 6.83], [2.32, 10.12, 8.72], [6.84, 10.82, 4.92], [3.36, 6.86, 2.17], [10.51, 8.64, 8.03], [9.76, 5.96, 6.33], [9.18, 8.76, 4.9], [0.18, 6.47, 2.79], [5.41, 6.53, 5.44]], "O": [[6.81, 2.8, 10.01], [4.95, 10.24, 2.46], [0.44, 4.63, 5.76], [5.37, 2.71, 6.84], [5.77, 0.1, 10.12], [10.72, 1.88, 6.12], [2.72, 0.69, 2.33], [9.58, 2.27, 0.49], [1.04, 5.56, 0.83], [4.77, 2.36, 1.54], [3.81, 6.16, 9.31], [2.66, 9.14, 3.61], [2.6, 3.37, 6.88], [4.19, 3.46, 9.63], [1.46, 8.22, 9.22], [8.35, 10.23, 9.01], [1.9, 6.5, 3.95], [7.67, 9.34, 3.48], [9.8, 4.69, 2.72], [10.5, 2.3, 8.94], [7.41, 8.67, 0.39], [9.52, 7.5, 9.58], [10.13, 1.54, 3.34], [2.13, 0.57, 4.87], [6.41, 5.99, 10.34], [3.54, 5.89, 6.3], [4.83, 7.26, 3.57], [6.22, 4.88, 4.37], [10.76, 10.22, 0.62], [7.9, 0.18, 1.1], [0.62, 7.11, 6.76], [4.61, 7.82, 0.71], [9.43, 6.76, 4.32], [3.77, 4.86, 1.38], [9.11, 4.99, 10.79], [3.76, 3.06, 4.25], [5.49, 8.36, 8.74], [2.89, 8.68, 7.0], [4.68, 0.11, 5.03], [7.12, 1.71, 3.9], [1.32, 3.8, 3.3], [7.32, 6.62, 2.06], [1.54, 2.79, 0.42], [0.26, 10.64, 8.5], [10.64, 9.64, 3.38], [6.19, 8.41, 5.9], [0.21, 9.49, 5.92], [9.2, 4.51, 7.68], [7.91, 2.15, 7.73], [3.76, 0.45, 7.81], [2.47, 10.85, 10.66], [8.87, 7.91, 6.86], [6.47, 10.73, 7.09], [1.3, 5.07, 8.85], [8.9, 10.76, 5.64], [1.62, 7.87, 1.5], [7.17, 3.75, 2.05], [8.64, 4.26, 5.01], [6.19, 5.43, 7.14], [9.76, 7.49, 1.43]], "Sn": [[8.19, 6.75, 0.15], [0.11, 0.33, 4.8], [7.94, 5.26, 3.33]]}}, "density": {"method": "The volume that VASP's r²SCAN+rVV10 gave after the learned potential's quench.", "known_error": "It was 4% from the measured density (root mean square) in 45 oxide glasses and dense films.", "g_per_cm3": 6.69}, "thermal_conductivity": {"method": "Calculated by the harmonic theory of Allen and Feldman, in r²SCAN+rVV10 without spin, by our plane-wave PAW DFT code. That relaxed the cell's atoms again at its volume, to 0.003 eV/Å, and found its force constants by perturbation theory, at 500 eV and Γ. They were interpolated to 4×4×4 wavevectors, with the long-ranged forces of the Born charges. A mode's diffusivity sums its couplings to the others by the heat flux, and we gave that sum's delta function a Gaussian's standard deviation of 1 meV, which is four spacings of the lower half of the modes. The modes have Bose–Einstein statistics, and the structure is frozen at every temperature. Anharmonicity, the long free paths of sound waves, any electrons' heat and a film's interfaces are left out.", "known_error": "It usually reads low, and it failed its check on films. For about 55 bulk oxide glasses at room temperature, it gave a median 0.8 of the measured value, and 0.65 to 1.1 for eight in ten. About a quarter of those were measured as diffusivities, which we multiplied by our own heat capacities. For 19 oxide and nitride films the median was 0.8 too, but that range was 0.5 to 1.6, and it predicted the changes between one laboratory's films no better than assuming none. In–Zn and In–Ga–Zn oxides read 0.45 to 0.75, and no oxide of Hf or Zr could be checked. Other temperatures are nearly unchecked, and the cold values can be much lower still, as Si₃N₄'s was at 100 K.", "at_300_k_w_per_m_k": 0.806, "along_x_y_and_z_at_300_k_w_per_m_k": [0.824, 0.793, 0.802], "by_temperature_w_per_m_k": {"100 K": 0.44, "150 K": 0.586, "200 K": 0.688, "250 K": 0.758, "300 K": 0.806, "400 K": 0.864, "500 K": 0.894, "600 K": 0.912}}, "dielectric_response": {"method": "Perturbation theory in r²SCAN+rVV10 by our DFT code, on a shifted 2×2×2 mesh, with the ions' part from the harmonic modes at Γ. One soft mode can dominate that part in a cell.", "known_error": "These weren't themselves checked against measurements. In 356 oxide cells both constants were a median 2% above those of a method in VASP, whose static constant erred by about 25% against measured oxides. That one was 1.6 to 1.8 times too high for five of nine films with much La or Zr, and only 0.4 to 0.6 of the four highest measured constants, those of Nb₂O₅, SrTa₂O₆, LaLuO₃ and a bismuth borate.", "electronic_dielectric_constant": 4.4, "static_dielectric_constant": 14.1, "mean_born_charges_e": {"Al": 2.85, "In": 3.27, "O": -2.14, "Sn": 4.05}}, "notes_on_the_results": {"remarks": ["2 of the 6 melts showed Bragg peaks at first, and ended amorphous only when cooled again, faster."]}, "run_times": ["r²SCAN+rVV10 relaxation, perturbation theory with a field and Allen–Feldman sums in our DFT code (99 atoms): 1,144 s on 16 vCPUs (Intel Xeon)."]}